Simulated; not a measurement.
{"formula": "Ba2NiCuSb2", "space_group": "P-6m2", "property": "orbital make-up of the electronic states", "method": {"name": "r²SCAN+rVV10, with Löwdin's projections of the states", "program": "our DFT code", "known_error": "In our tests on 61 crystals, our DFT code and VASP agreed within 0.05 eV on a centre and 1 point on a share nine times in ten, but another choice of orbitals often changes a share by 10 to 60% of itself, and typically moves a centre by 0.1 eV, or by 0.3 for an early metal's d and 0.7 for a metal's p."}, "notes": ["Our DFT code projects the states on free atoms' orbitals, made orthogonal by Löwdin's method, and our own script averages over energy, so counts and shares are approximate.", "A shell's centre is the mean energy of the middle 80% of its filled states, over all its element's atoms, and its marks are the means around their 10% and 90% points. Its count includes its share of the bonds, so a formally empty shell has one too.", "Energies are from the Fermi level, and states are counted down to −12 eV, or −17 for Ba 5p, Sb 5s and Sb 5p. A shell may have gaps between its marks, so its centre is a mean and needn't be a level. Weight in a distant band can pull a mark far out, and the centre too.", "Densities of states are of both spins, and are converged to about 5%, except beside narrow peaks and in dips. Those at the Fermi level are averaged over about 0.1 eV, so beside a steep edge they take in its tail.", "The rest of the states lies in shells that aren't named, such as most elements' outer s, or in no orbital, as between the atoms. Most metals' empty p shells aren't projected on, so their neighbours' counts and shares take in part of that weight.", "The empty d shell of Ba is projected on for the shares, and not for the counts.", "The d shell of Ba is wide enough to take in part of the neighbours' states, so its weight at the Fermi level can be too high.", "These states are calculated without spin–orbit coupling, which would split Ba 5p and Sb 5p."], "caution": "The crystal's structure or ground state is in some doubt; see the notes after the results.", "structure": {"cell": {"a": 4.465, "c": 9.794}, "sites": [["Ba", "2g", 0, 0, 0.2463], ["Ni", "1c", "1/3", "2/3", 0], ["Cu", "1f", "2/3", "1/3", 0.5], ["Sb", "1d", "1/3", "2/3", 0.5], ["Sb", "1e", "2/3", "1/3", 0]], "relaxed_in": "r²SCAN+rVV10", "starting_structure": "a calculated one from the Open Quantum Materials Database"}, "values": {"filled_shells": {"Ba 5p": {"electrons_per_atom": 6.0, "centre_eV": -13.53, "lower_mark_eV": -13.8, "upper_mark_eV": -13.0}, "Ni 3d": {"electrons_per_atom": 9.0, "centre_eV": -1.05, "lower_mark_eV": -2.3, "upper_mark_eV": -0.4}, "Cu 3d": {"electrons_per_atom": 9.8, "centre_eV": -2.84, "lower_mark_eV": -3.5, "upper_mark_eV": -2.0}, "Sb 5s": {"electrons_per_atom": 1.7, "centre_eV": -9.13, "lower_mark_eV": -9.9, "upper_mark_eV": -6.8}, "Sb 5p": {"electrons_per_atom": 4.5, "centre_eV": -2.32, "lower_mark_eV": -4.2, "upper_mark_eV": -0.6}}, "states_at_the_fermi_level_per_eV_per_atom": 0.5, "mean_states_per_eV_per_atom_in_ranges_from_the_fermi_level": {"−1.5 to 0 eV": 1.32, "−0.3 to 0 eV": 0.72, "0 to 0.3 eV": 0.3, "0 to 1.5 eV": 0.44}, "shares_at_the_fermi_level_percent": {"Ni 3d": 48, "Sb 5p": 29, "Ba 5d": 14, "Cu 3d": 3, "Sb 5s": 1, "the rest": 5}, "states_at_the_fermi_level_per_eV_per_atom_of_its_element": {"Ba 5d": 0.21, "Ni 3d": 1.43, "Cu 3d": 0.098, "Sb 5s": 0.01, "Sb 5p": 0.44}}, "ground_state": {"method": "r²SCAN+rVV10", "program": "our DFT code", "energy_above_hull_meV_per_atom": 65, "magnetic_order": "ferromagnetic", "kind_of_order_is_decided_in_this_method": false}, "notes_on_the_results": {"notes": ["Within 1.5 eV of the Fermi level the density of states, per eV and atom and averaged over about 0.1 eV, is highest (2.52) at −0.90 eV. It stays above half of that from −1.28 to −0.73 eV. Within 1.5 eV of the Fermi level it is lowest (0.18) at +0.35 eV.", "The remaining notes are on the crystal's structure and ground state.", "The magnetic order is undecided, since the lowest states are too close to rank with confidence. DFT often gives a metal weak moments that the real one lacks, so this one's may not be real."]}, "run_times": {"this_property": ["Our DFT code, r²SCAN+rVV10 single point with density of states, 6 runs (6 atoms, 2,023-point k-mesh for the density of states, spin-polarised): from 42 s (324 k-points) to 1.9 min (1,176 k-points) on 16 vCPUs (AMD EPYC), summing to 8.3 min.", "Of these, the runs added for the analysis of the shells (methods run: r²SCAN+rVV10) used 62 vCPU-minutes.", "Of these, the runs added for the analysis of the Fermi level (methods run: r²SCAN+rVV10) used 71 vCPU-minutes.", "A calculation may also rest on runs that weren't added for it."]}}